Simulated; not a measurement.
{"formula": "Zr2AsP", "space_group": "P6_3/mmc", "property": "plasma frequency and Fermi velocity", "method": {"name": "r²SCAN", "program": "The DFT code and BoltzTraP2 26.3.1", "known_error": "In our tests on 28 metals, its plasma frequencies missed the measured ones by 13% in the median and were mostly too high, most of all in the magnets Fe and FeSn, at 1.7 and 2.6 times the measured."}, "notes": ["BoltzTraP2 interpolated the bands from 1736 irreducible k-points. The sums over the Fermi surface are at 300 K, without spin–orbit coupling. The plasma frequency is Drude's, unscreened. All electrons are taken to have one mean free path λ, which isn't calculated. Correlations that make electrons heavier are left out."], "values": {"plasma_frequency_eV": 3.0, "rms_fermi_velocity_1e5_m_per_s": 5.02, "resistivity_times_mean_free_path_1e-16_ohm_m2": 29.6, "lowest_plasma_frequency_eV": 2.35, "highest_plasma_frequency_eV": 3.28, "resistivity_times_mean_free_path_along_best_axis_1e-16_ohm_m2": 25.6, "resistivity_times_mean_free_path_along_worst_axis_1e-16_ohm_m2": 43.1}, "structure": {"cell": {"a": 3.757, "c": 12.734}, "sites": [["Zr", "4f", "1/3", "2/3", 0.6119], ["As", "2c", "1/3", "2/3", 0.25], ["P", "2a", 0, 0, 0]], "relaxed_in": "r²SCAN", "starting_structure": "a calculated one from the Alexandria database"}, "ground_state": {"method": "r²SCAN", "program": "dft", "energy_above_hull_meV_per_atom": 0, "magnetic_order": "none"}, "notes_on_the_results": {"notes": ["The plasma frequency is 3.28 eV in the ab plane and 2.35 along c, with a root mean square of 3.00. On their own k-mesh, these sums have 0.27 states per eV and atom at the Fermi level.", "The resistivity times λ is 25.6 × 10⁻¹⁶ Ω m² in the ab plane and 43.1 along c, with a harmonic mean of 29.6."]}, "run_times": {"this_property": ["r²SCAN single point with band energies, 2 runs (8 atoms, 363 k-points): 11 s (bands at 57 k-points) and 14 s (bands at 144 k-points) on 4 vCPUs (AMD EPYC).", "r²SCAN single point with band energies, 7 runs (8 atoms, 363 k-points): from 9 s (bands at 320 k-points) to 26 s (bands at 1,736 k-points) on 16 vCPUs (AMD EPYC), summing to 91 s.", "BoltzTraP2, band interpolation and Boltzmann transport, 5 runs (8 atoms): from 6 s (7 bands, 57 irreducible k-points) to 35 s (8 bands, 1,736 irreducible k-points) on 4 vCPUs (AMD EPYC), summing to 64 s.", "Together these used 30 vCPU-minutes."]}}